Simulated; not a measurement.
{"material": "amorphous Co₈₁B₁₀Mo₉", "nominal_atomic_percent": {"B": 10.0, "Co": 81.0, "Mo": 9.0}, "how_its_cells_were_made": "The learned potential PET-OMat-S 1.0 cooled 4 melts of about 100 atoms (starting temperature 2900 to 3300 K) at 79 to 92 K/ps, with its pressure corrected to DFT's, to 45% of their starting temperature, and then to 300 K in a few ps. VASP, in r²SCAN at one k-point, with collinear spin from a ferromagnetic start, then relaxed each glass's atoms and volume at 0 K. So fast a quench leaves more disorder than a real glass has, and the composition may really crystallise or unmix.", "cell": "Number 2 of 4. One cell's values scatter about the glass's.", "atoms_in_the_cell": {"B": 10, "Co": 82, "Mo": 9}, "structure": {"method": "A learned potential's quench, relaxed in r²SCAN by VASP.", "cubic_cell_side_angstrom": 10.282, "positions_angstrom": {"B": [[2.36, 7.03, 2.9], [3.26, 1.28, 6.29], [1.78, 4.27, 4.0], [9.68, 4.2, 7.55], [5.63, 8.38, 3.22], [7.71, 3.8, 3.92], [5.69, 2.44, 5.24], [7.24, 5.88, 4.44], [4.97, 5.33, 6.35], [0.51, 0.86, 5.32]], "Co": [[8.42, 1.25, 3.14], [7.69, 2.38, 5.43], [8.56, 8.4, 6.82], [4.0, 9.9, 0.47], [0.92, 6.14, 4.09], [9.55, 0.46, 7.44], [7.21, 7.09, 2.74], [0.52, 0.72, 3.27], [8.55, 1.32, 9.57], [2.38, 1.63, 10.24], [2.33, 10.18, 4.66], [6.9, 6.34, 6.47], [5.42, 5.56, 8.48], [9.23, 8.99, 3.59], [1.05, 4.99, 8.43], [6.58, 0.45, 4.59], [7.31, 0.16, 7.61], [7.21, 8.48, 4.72], [4.9, 1.74, 0.54], [1.5, 0.73, 7.1], [4.33, 7.15, 6.97], [3.8, 3.62, 3.63], [3.53, 8.91, 2.71], [7.92, 5.19, 8.36], [8.31, 3.42, 1.81], [2.41, 5.2, 2.16], [2.22, 2.95, 7.58], [1.81, 3.81, 0.13], [0.11, 4.65, 1.82], [7.98, 7.96, 0.64], [2.86, 7.76, 4.74], [2.18, 7.15, 8.71], [5.3, 0.96, 6.64], [8.83, 0.26, 5.29], [1.08, 4.53, 6.0], [3.71, 1.2, 8.41], [0.48, 0.3, 9.52], [7.35, 9.49, 2.4], [5.93, 4.43, 4.86], [5.97, 6.12, 0.48], [5.34, 0.15, 2.42], [9.41, 9.93, 1.29], [4.24, 1.33, 4.53], [6.13, 1.64, 8.89], [2.63, 7.64, 0.92], [6.49, 4.83, 2.43], [0.52, 8.64, 7.89], [3.21, 5.12, 7.54], [1.66, 10.0, 1.28], [0.45, 8.32, 0.09], [1.71, 6.82, 6.48], [6.71, 9.88, 10.21], [1.94, 2.31, 4.93], [1.7, 2.98, 2.48], [4.15, 3.4, 9.09], [6.01, 8.78, 6.61], [5.09, 9.61, 8.57], [8.82, 5.34, 3.27], [1.17, 8.65, 3.09], [8.55, 4.6, 5.79], [9.41, 6.79, 9.21], [10.09, 2.51, 6.34], [2.44, 9.46, 9.21], [9.03, 7.01, 4.83], [9.42, 4.07, 9.85], [7.24, 1.39, 1.14], [3.49, 5.51, 10.08], [0.35, 2.46, 8.74], [3.99, 3.26, 6.07], [8.29, 2.77, 7.86], [4.36, 7.62, 9.47], [9.85, 7.18, 2.06], [4.69, 9.31, 4.76], [5.37, 6.91, 4.73], [5.49, 8.26, 1.17], [3.31, 5.46, 5.01], [8.32, 5.68, 0.86], [8.83, 9.24, 9.16], [0.97, 6.04, 0.25], [9.76, 6.33, 6.96], [4.42, 3.92, 1.33], [0.51, 8.89, 5.55]], "Mo": [[9.94, 3.13, 3.95], [3.16, 1.3, 2.44], [6.65, 3.71, 10.18], [6.82, 7.62, 8.69], [4.51, 6.35, 2.54], [3.19, 9.27, 6.87], [10.21, 2.04, 1.17], [6.04, 2.49, 3.0], [6.14, 3.58, 7.3]]}}, "density": {"method": "The volume that VASP's r²SCAN gave after the learned potential's quench.", "known_error": "Against 31 measured amorphous metals it was 3% high on average, and its root-mean-square error in a change was 9%.", "g_per_cm3": 8.87}}